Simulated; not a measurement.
{"formula": "Ca3CePu2N6", "space_group": "C2/m", "property": "orbital make-up of the electronic states", "method": {"name": "r²SCAN, with Löwdin's projections of the states", "program": "our DFT code", "known_error": "In our tests on 61 crystals, our DFT code and VASP agreed within 0.05 eV on a centre and 1 point on a share nine times in ten, but another choice of orbitals often changes a share by 10 to 60% of itself, and typically moves a centre by 0.1 eV, or by 0.3 for an early metal's d and 0.7 for a metal's p."}, "notes": ["Our DFT code projects the states on free atoms' orbitals, made orthogonal by Löwdin's method, and our own script averages over energy, so counts and shares are approximate.", "A shell's centre is the mean energy of the middle 80% of its filled states, over all its element's atoms, and its marks are the means around their 10% and 90% points. Its count includes its share of the bonds, so a formally empty shell has one too.", "What a shell has below the lowest energy that is counted, as in the 2s bands of N, O and F, is left out, so its count can be short.", "Energies are from the valence-band top, and states are counted down to −12 eV. A shell may have gaps between its marks, so its centre is a mean and needn't be a level. Weight in a distant band can pull a mark far out, and the centre too.", "In reality the 5f states of Pu are much changed by spin–orbit coupling and by correlation, which are left out, so their figures are only a rough guide.", "The shares of the highest filled and the lowest empty state are means over any states that are degenerate with them. Those within 0.3 eV can differ, since a flatter band nearby can outweigh that state.", "The rest of the states lies in shells that aren't named, such as most elements' outer s, or in no orbital, as between the atoms. Most metals' empty p shells aren't projected on, so their neighbours' counts and shares take in part of that weight.", "The empty d shell of Ca is projected on for the shares, and not for the counts.", "The d shells of Ca, Ce and Pu are wide enough to take in part of the neighbours' states, so their weight in the filled states can be too high.", "These states are calculated without spin–orbit coupling, which would split Ce 4f.", "The remaining notes are on the crystal's structure and ground state.", "A partly filled 5f shell has several states in r²SCAN, and a calculation can end in one that is up to 0.1 eV per atom above the lowest, with another gap and another ranking of the magnetic orders.", "r²SCAN puts the filled 5f levels of plutonium too high and the empty ones too low, so the real gap may be much wider than r²SCAN's.", "r²SCAN can choose the wrong magnetic order, or give one to a crystal that really has none."], "caution": "The crystal's structure or ground state is in some doubt; see the notes after the results.", "values": {"filled_shells": {"Ce 5d": {"electrons_per_atom": 1.7, "centre_eV": -2.74, "lower_mark_eV": -3.9, "upper_mark_eV": -1.5}, "Ce 4f": {"electrons_per_atom": 0.9, "centre_eV": -1.63, "lower_mark_eV": -2.9, "upper_mark_eV": -0.5}, "Pu 6d": {"electrons_per_atom": 1.7, "centre_eV": -2.92, "lower_mark_eV": -4.0, "upper_mark_eV": -1.6}, "Pu 5f": {"electrons_per_atom": 4.9, "centre_eV": -1.41, "lower_mark_eV": -2.8, "upper_mark_eV": -0.5}, "N 2p": {"electrons_per_atom": 4.1, "centre_eV": -2.42, "lower_mark_eV": -3.6, "upper_mark_eV": -1.3}}, "shares_within_0.3_eV_of_the_valence_band_top_percent": {"Pu 5f": 49, "N 2p": 28, "Ce 4f": 10, "Ca 3d": 5, "Pu 6d": 3, "Ce 5d": 2, "the rest": 3}, "shares_within_0.3_eV_of_the_conduction_band_bottom_percent": {"Pu 5f": 69, "Ce 4f": 15, "Ca 3d": 5, "Pu 6d": 4, "N 2p": 3, "Ce 5d": 1, "the rest": 2}, "shares_of_the_highest_filled_state_percent": {"Pu 5f": 44, "N 2p": 30, "Ce 4f": 20, "Pu 6d": 1, "Ca 3d": 1, "the rest": 3}, "shares_of_the_lowest_empty_state_percent": {"Pu 5f": 69, "Ca 3d": 12, "Pu 6d": 6, "Ce 4f": 5, "Ce 5d": 4, "N 2p": 2, "the rest": 2}, "other_spins_edge_below_the_valence_band_top_eV": 1.17, "other_spins_edge_above_the_conduction_band_bottom_eV": 0.33, "top_and_bottom_have_opposite_spins": false}, "structure": {"cell": {"a": 15.327, "b": 3.519, "c": 6.979, "beta": 102.68}, "sites": [["Ca", "2a", 0, 0, 0], ["Ca", "4i", 0.3336, 0, 0.6666], ["Ce", "2c", 0, 0, 0.5], ["Pu", "4i", 0.3331, 0, 0.1657], ["N", "4i", 0.1632, 0, 0.6056], ["N", "4i", 0.1728, 0, 0.063], ["N", "4i", 0.4935, 0, 0.2632]], "relaxed_in": "r²SCAN", "starting_structure": "a calculated one from the Alexandria database"}, "ground_state": {"method": "r²SCAN", "program": "our DFT code", "energy_above_hull_meV_per_atom": 0, "magnetic_order": "ferromagnetic"}, "notes_on_the_results": {"notes": ["The remaining notes are on the crystal's structure and ground state.", "The ground state's moments on plutonium are the spins alone, without the orbital moments that spin–orbit coupling brings. The real moments on plutonium, and their order, may be quite different, or they may vanish."]}, "run_times": {"this_property": ["Our DFT code, r²SCAN single point with density of states, 2 runs (12 atoms, 405 k-points, 2,048-point k-mesh for the density of states, spin-polarised): 2.7 to 3.6 min each on 16 vCPUs (Intel Xeon).", "Of these, the runs added for the analysis of the shells (methods run: r²SCAN) used 58 vCPU-minutes.", "Of these, the runs added for the analysis of the band edges (methods run: r²SCAN) used 43 vCPU-minutes.", "A calculation may also rest on runs that weren't added for it."]}}